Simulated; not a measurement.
{"formula": "In2Te3", "space_group": "Imm2", "property": "large polarons", "method": {"name": "r²SCAN+rVV10, by Fröhlich's model and Feynman's solution of it, from the band masses, the Born charges and the vibrations at Γ, with the response to a field in r²SCAN", "program": "dft", "known_error": "In our tests on six simple semiconductors and halides, the electrons' coupling lay within 20% of the value that follows from measurements in five (listed by Devreese, arXiv:cond-mat/0004497) and was half of it in CuCl (whose measured phonon we took from memory), and holes, edges of d or f bands and compounds of Pb, Bi or Po weren't tested."}, "notes": ["Spin–orbit coupling is left out. Where an edge is made of the levels of In or Te, other than s levels, it can change that carrier's mass severalfold, and the other values change with the mass.", "Masses are in electron masses, at the polar phonons' energy from each band edge, and α is the Fröhlich coupling. The model leaves out short-range forces, which can trap a carrier whatever its α.", "Here k is in the reciprocal vectors of the cell that is given.", "The remaining notes are on the crystal's structure and ground state.", "Without spin–orbit coupling, a narrow gap in r²SCAN+rVV10 of a compound of Sb, Te, Hg or Tl can be too wide as well as too narrow."], "caution": "Some of these results are doubtful; see the notes after them.", "structure": {"cell": {"a": 4.377, "b": 13.178, "c": 6.247}, "sites": [["In", "4d", 0, 0.16, 0], ["Te", "2a", 0, 0, 0.2784], ["Te", "4d", 0, 0.3502, 0.2085]], "relaxed_in": "r²SCAN+rVV10", "starting_structure": "a calculated one from the Materials Project"}, "values": {"electron_frohlich_coupling": null, "electron_polaron_binding_meV": null, "electron_polaron_mass_m_e": null, "hole_frohlich_coupling": null, "hole_polaron_binding_meV": null, "hole_polaron_mass_m_e": null, "mean_longitudinal_polar_phonon_meV": null}, "ground_state": {"method": "r²SCAN+rVV10", "program": "dft", "energy_above_hull_meV_per_atom": 9, "magnetic_order": "none"}, "notes_on_the_results": {"notes": ["A polar vibration is so soft that the coupling depends on small errors in the forces. The lowest polar one lies at 27 cm⁻¹, and its kinetic energy is 88% Te and 12% In. Adding (2.5 meV)² to the square of each vibration's energy changes the coupling by more than our limit of 8%.", "ε∞ is 9.20 and ε₀ is 12.8, and 1/ε∞ − 1/ε₀, as a mean over directions, is 0.0300. The longitudinal polar modes that screen most lie between 4 and 24 meV. One mean stands for them only roughly. Of all this, only ε∞ counts as a value.", "Electrons, at Γ: the conductivity mass is 0.11, and α uses ⟨√m⟩² = 0.11. Summed over the polar modes, α is 0.31, and with a mean phonon of 15 meV the length √(ħ/2mω) is 47.2 Å. The polaron is bound by 4.8 meV, and its mass is 0.12. None of these numbers for the electrons counts as a value, since they rest on that soft vibration.", "Holes, at the zone-boundary point k = (0, 1, 0): the conductivity mass is 0.67, and α uses ⟨√m⟩² = 0.94. Summed over the polar modes, α is 0.82, and with a mean phonon of 16 meV the length √(ħ/2mω) is 15.7 Å. The polaron is bound by 13.6 meV, and its mass is 0.86. With the band's anisotropy, the coupling is taken to add to the polaron's mass as α = 1.32 would in a round band. By direction and band, the masses run from about 0.29 to 5.1 or more, so one mass stands for them only roughly. None of these numbers for the holes counts as a value, since they rest on that soft vibration.", "With so narrow a calculated gap, ε∞ and a light band's mass can be far off, and the polarons' values with them.", "The remaining notes are on the crystal's structure and ground state.", "The crystal lies 9 meV per atom above another structure of this formula, one from our own calculations in space group Cc."]}, "run_times": {"this_property": ["r²SCAN+rVV10 finite-difference Γ-point phonons with their ground state (5 atoms, 192 k-points): 40 s on 16 vCPUs (AMD EPYC).", "r²SCAN DFPT permittivity and Born charges with their ground state (5 atoms, 192 k-points, further k-points of its own for the field's response): 52 s on 16 vCPUs (AMD EPYC).", "r²SCAN+rVV10 single point with band energies, 4 runs (5 atoms, 135 k-points): from 9 s (bands at 7 k-points) to 18 s (bands at 56 k-points) on 4 vCPUs (AMD EPYC), summing to 54 s.", "Together these used 28 vCPU-minutes."]}}